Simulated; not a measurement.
{"formula": "CaNi12P6", "space_group": "R-3m", "property": "electric field gradients and quadrupole couplings", "method": {"name": "r²SCAN", "program": "our DFT code", "known_error": "In our tests on 74 crystals, 83 quadrupole couplings of various elements lay typically 10% from the measured ones, and within 25% four times in five, though small ones can be far off."}, "notes": ["The gradients are for atoms at rest. Vzz is the tensor's principal value of largest size. A coupling is the size of eQVzz/h, for the isotope's tabulated quadrupole moment Q (Stone, IAEA, INDC(NDS)-0833, 2021). A site's number counts its element's sites in the structure's order."], "caution": "Some of these results are doubtful; see the notes after them.", "structure": {"cell": {"a": 10.117, "c": 8.068}, "sites": [["Ca", "3a", 0, 0, 0], ["Ni", "18g", 0.3699, 0, 0.5], ["Ni", "18h", 0.094, 0.906, 0.3677], ["P", "18h", 0.1441, 0.8559, 0.6219]], "relaxed_in": "r²SCAN", "starting_structure": "a calculated one from the Alexandria database"}, "values": {"sites": {"Ca": {"Vzz_1e21_V_per_m2": -0.58, "asymmetry": 0.0, "Vzz_axis": "along c", "isotope": "43Ca", "quadrupole_coupling_size_MHz": 0.569, "highest_NQR_line_MHz": 0.122}, "Ni1": {"Vzz_1e21_V_per_m2": -3.61, "asymmetry": 0.22, "isotope": "61Ni", "quadrupole_coupling_size_MHz": 14.1, "highest_NQR_line_MHz": 7.12}, "Ni2": {"Vzz_1e21_V_per_m2": -3.8, "asymmetry": 0.74, "isotope": "61Ni", "quadrupole_coupling_size_MHz": 14.9, "highest_NQR_line_MHz": 8.1}, "P": {"Vzz_1e21_V_per_m2": 1.07, "asymmetry": 0.0}}}, "ground_state": {"method": "r²SCAN", "program": "our DFT code", "energy_above_hull_meV_per_atom": 98, "magnetic_order": "none"}, "notes_on_the_results": {"notes": ["The gradient at Ni1 and Ni2 is less sure than the known error says. In our repeats of gradients over 0.3 × 10²¹ V/m² that passed our other checks, our DFT code's and VASP's sizes differed by over a quarter at 17 of 48 sites of Ni and 12 of 44 of Ir, against 4% of all others.", "At Ni1, Ni2 and P, a coarser mesh of k-points may change the gradient by up to a quarter, or by 0.04 × 10²¹ V/m² where it is small."]}, "run_times": {"this_property": ["Our DFT code, r²SCAN single point with electric field gradients, 2 runs (19 atoms): 17 s (448 k-points) and 22 s (800 k-points) on 16 vCPUs (Intel Xeon)."]}}